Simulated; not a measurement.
{"formula": "Ba2Eu3Cu2Mn2O12", "space_group": "I4/mmm", "property": "a calculation that gave no result", "of": {"calculation": "a metal's optical spectrum", "settings": {"wavelength": 633, "thickness": 10, "windows": true}}, "method": {"name": "a metal's optical spectrum, for the crystal as relaxed in r²SCAN+U (U = 3 eV on Cu and 1.7 eV on Mn)", "program": "dft"}, "notes": ["The remaining notes are on the crystal's structure and ground state.", "r²SCAN can make the volume of a compound of divalent Eu 5% too small. It also binds trivalent Eu too weakly, by about 0.6 eV for each Eu atom beyond its usual error, in our test against measurement.", "r²SCAN+U can choose the wrong magnetic order, or give one to a crystal that really has none."], "caution": "The crystal's structure or ground state is in some doubt; see the notes after the results.", "structure": {"cell": {"a": 3.866, "c": 35.562}, "sites": [["Ba", "4e", 0, 0, 0.1036], ["Eu", "2a", 0, 0, 0], ["Eu", "4e", 0, 0, 0.2121], ["Cu", "4e", 0, 0, 0.4522], ["Mn", "4e", 0, 0, 0.3343], ["O", "4e", 0, 0, 0.2772], ["O", "4e", 0, 0, 0.3855], ["O", "8g", 0, 0.5, 0.0417], ["O", "8g", 0, 0.5, 0.17]], "relaxed_in": "r²SCAN+U (U = 3 eV on Cu and 1.7 eV on Mn)", "starting_structure": "a measured one from the Crystallography Open Database"}, "ground_state": {"method": "r²SCAN+U", "program": "dft", "energy_above_hull_meV_per_atom": 10, "magnetic_order": "antiferromagnetic"}, "notes_on_the_results": {"notes": ["The DFT code lacked the memory to interpolate between k-points, of which there are too few along one axis for a plain sum. It gave the transitions between bands, but withheld the permittivity with the free electrons' part, so there is no spectrum.", "The remaining notes are on the crystal's structure and ground state.", "Its Eu has a moment of about 6 μB, which marks it as trivalent, or nearly so. The real trivalent ion has no moment in its ground state, since its orbital moment, which is left out here, cancels its spin. r²SCAN+U also puts its one empty majority-spin 4f level at or just above the Fermi level, which closes any real gap or makes it far too narrow.", "In its magnetic order, a distortion strains the crystal by up to 0.3% and shifts atoms by up to 0.02 Å, which is averaged out in the structure that is given.", "r²SCAN puts europium's filled 4f states too high, which often closes a gap. In that functional the crystal's electrons nearly fill whole bands, so the real one may well be a semiconductor."]}, "run_times": {"this_calculation": ["r²SCAN+U single point with independent-particle optics, with its SCF unconverged (42 atoms, 196 k-points, 279 empty bands, spin-polarised): 42 min on 16 vCPUs (AMD EPYC).", "r²SCAN+U single point with independent-particle optics (42 atoms, 196 k-points, 279 empty bands, spin-polarised): 39 min on 16 vCPUs (AMD EPYC).", "Together these used 22 vCPU-hours."]}}